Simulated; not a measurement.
{"formula": "SrZn(SO4)2", "space_group": "R-3", "property": "band gap under pressure", "method": {"name": "r²SCAN, from cells of slightly less and more volume with the shape and atoms relaxed, at 0 K", "program": "dft", "known_error": "In our tests of r²SCAN on nine mostly stiff crystals without moments, the gap's dE/d ln V was on average 1.0 eV from the measured one and its dE/dP 7 meV per GPa, though a soft crystal's error per GPa can be many times that."}, "notes": ["The remaining notes are on the crystal's structure and ground state.", "The gap in r²SCAN is typically 20 to 30% too narrow, by our tests."], "structure": {"cell": {"a": 4.786, "c": 21.275}, "sites": [["Sr", "3a", 0, 0, 0], ["Zn", "3b", 0, 0, 0.5], ["S", "6c", 0, 0, 0.2468], ["O", "6c", 0, 0, 0.3166], ["O", "18f", 0.0056, 0.2974, 0.2258]], "relaxed_in": "r²SCAN", "starting_structure": "a calculated one from the Alexandria database"}, "values": {"gap_slope_with_pressure_meV_per_GPa": 76.6, "gap_slope_with_log_volume_eV": -5.06, "least_direct_gap_slope_with_log_volume_eV": -5.76, "hydrostatic_bulk_modulus_GPa": 66.1}, "ground_state": {"method": "r²SCAN", "program": "dft", "energy_above_hull_meV_per_atom": 24, "band_gap_eV": 6.09, "magnetic_order": "none"}, "notes_on_the_results": {"notes": ["With 2% less and more volume (steps of 0.02 in ln V), and the shape and atoms relaxed, the pressure changes by +1.40 and −1.24 GPa, which is a bulk modulus of 66.1 GPa. Each 1% of volume changes a by 0.23% and c by 0.54%.", "The r²SCAN gap changes by +102 meV when squeezed and by −101 meV when stretched, so dE/d ln V is −5.06 eV and dE/dP is 76.6 meV per GPa.", "The least direct gap changes by +117 meV when squeezed and by −113 meV when stretched, so its dE/d ln V is −5.76 eV and its dE/dP is 87.2 meV per GPa."]}, "run_times": {"this_property": ["r²SCAN relaxation in a fixed cell, 5 runs (12 atoms, 320 k-points): from 8 s (1 step) to 10 s (4 steps) on 16 vCPUs (AMD EPYC), summing to 47 s.", "r²SCAN single point with band energies, 3 runs (12 atoms, 81 k-points, bands at 51 k-points): 9 to 11 s each on 4 vCPUs (AMD EPYC), summing to 30 s.", "Together these used 15 vCPU-minutes."]}}